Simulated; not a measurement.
{"formula": "CsNpF6", "space_group": "R-3", "property": "lattice thermal conductivity", "of": {"temperature_K": 300}, "method": {"name": "harmonic phonons by finite displacements in r²SCAN", "program": "The DFT code for the forces and phonopy 4.13 for the interpolation, with our own scripts for the force constants and sums"}, "notes": ["Its magnetic state has less symmetry than its space group, as has any distortion that comes with it, which can split modes, and where it makes two kinds of one named point, the softer is listed.", "Wavevectors q are in the reciprocal axes of the conventional cell.", "The vibrations are calculated without spin–orbit coupling, which can shift them with such heavy atoms.", "We haven't tested the vibrations of any compound of Np, Pu, Am or Cm against measurement.", "The remaining notes are on the crystal's structure and ground state.", "A partly filled 5f shell has several states in r²SCAN, and a calculation can end in one that is up to 0.1 eV per atom above the lowest, with another gap and another ranking of the magnetic orders.", "The ground state's moments on neptunium are the spins alone, without the orbital moments that spin–orbit coupling brings. The real moments on neptunium, and their order, may be quite different, or they may vanish.", "r²SCAN puts the filled 5f levels of neptunium too high and the empty ones too low, so the real gap may be much wider than r²SCAN's, as it was by 1.5 to 2 eV in our tests of three dioxides.", "With spin–orbit coupling a gap in r²SCAN is usually too narrow, so it needn't be nearer the real one than the gap without.", "r²SCAN can choose the wrong magnetic order, or give one to a crystal that really has none."], "caution": "Some of these results are doubtful; see the notes after them.", "values": {"conductivity_W_per_m_K": null}, "structure": {"cell": {"a": 8.015, "c": 8.286}, "sites": [["Cs", "3a", 0, 0, 0], ["Np", "3b", 0, 0, 0.5], ["F", "18f", 0.0465, 0.2269, 0.6486]], "relaxed_in": "r²SCAN", "starting_structure": "a calculated one, made by putting other elements into a structure from the Materials Project or the Crystallography Open Database and relaxing it with the learned potential PET-OMat"}, "ground_state": {"method": "r²SCAN", "program": "dft", "energy_above_hull_meV_per_atom": 0, "magnetic_order": "ferromagnetic", "kind_of_order_is_decided_in_this_method": false}, "notes_on_the_results": {"notes": ["No conductivity was calculated, since the Boltzmann equation needs every phonon to be real.", "Harmonic force constants are symmetric, but those from this crystal's frozen waves depart from that by up to 2 eV/Å², where under 0.01 is usual. So the waves' forces are unsound, perhaps because the electrons didn't keep one state as the atoms moved, and they don't show whether the crystal would distort. None of the spectrum's numbers counts as a value.", "There are imaginary modes at 6 of the 8 wavevectors that were calculated. The lowest calculated mode is 195i cm⁻¹ at q = (1/2, 0, 1/2). It has 89% of its kinetic energy on F and 11% on Cs. F moves furthest.", "The remaining notes are on the crystal's structure and ground state.", "The magnetic order is undecided, since the lowest states are too close to rank with confidence.", "A distortion to a lower symmetry strains the crystal by up to 2.8% and shifts atoms by up to 0.04 Å, which is averaged out in the structure that is given."], "on_the_method": {"known_error": "This calculation's forces are unsound, so the errors that the method had in our tests don't apply to it."}}, "run_times": {"this_property": ["r²SCAN single point, 124 runs (spin-polarised): from 26 s (8 atoms, 192 k-points) to 5.0 min (16 atoms, 96 k-points) on 16 vCPUs, summing to 4.7 h.", "PBEsol+U single point, 4 runs (8 atoms, spin-polarised): from 12 s (36 k-points, light settings) to 89 s (60 k-points) on 4 vCPUs (Intel Xeon), summing to 2.2 min.", "PBEsol+U search for the lowest filling of the orbitals, 2 runs (8 atoms, 16 k-points, spin-polarised, light settings): 12 to 58 s each on 4 vCPUs (Intel Xeon).", "PBEsol+U relaxation, 2 runs (8 atoms, spin-polarised): 45 s (250 k-points, 3 steps) and 95 s (60 k-points, 16 steps) on 16 vCPUs (Intel Xeon).", "PBEsol+U single point with band energies, 2 runs (8 atoms, 250 k-points, spin-polarised): 11 s (bands at 73 k-points) and 34 s (bands at 217 k-points) on 16 vCPUs (Intel Xeon).", "PBEsol+U DFPT permittivity and Born charges with their ground state (8 atoms, 5×5×5 k-mesh, spin-polarised): 56 s on 16 vCPUs (Intel Xeon).", "phonopy, phonon spectrum and thermal properties from given force constants (8 atoms): 3 s on 4 vCPUs (AMD EPYC).", "phonopy, phonon density of states from given force constants (8 atoms): 2 s on 4 vCPUs (AMD EPYC).", "Together these used 76 vCPU-hours."]}}